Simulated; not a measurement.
{"formula": "TiTaMoMn", "space_group": "P4mm", "property": "magnetic moments under pressure", "method": {"name": "r²SCAN, from cells of slightly less and more volume with the shape and atoms relaxed, at 0 K", "program": "dft", "known_error": "In our tests of r²SCAN on three strongly magnetic metals, the net moment's fall with pressure was within 12% of the measured one in two of them, but three times too small in YFe₂, and in 29 crystals whose d ln m/d ln V was 1 or more, another meta-GGA found no magnetic order in half, and typically differed by a factor of two in the rest."}, "notes": ["The values leave out spin–orbit coupling.", "The remaining notes are on the crystal's structure and ground state.", "r²SCAN can give a metal moments that are too large, or that the real one lacks, and can choose the wrong order."], "caution": "Some of these results are doubtful; see the notes after them.", "structure": {"cell": {"a": 3.184, "c": 6.241}, "sites": [["Ti", "1a", 0, 0, 0], ["Ta", "1a", 0, 0, 0.5089], ["Mo", "1b", 0.5, 0.5, 0.7577], ["Mn", "1b", 0.5, 0.5, 0.2569]], "relaxed_in": "r²SCAN", "starting_structure": "a calculated one from the Alexandria database"}, "values": {"log_moment_slope_with_log_volume": 1.7, "hydrostatic_bulk_modulus_GPa": 137}, "ground_state": {"method": "r²SCAN", "program": "dft", "energy_above_hull_meV_per_atom": 76, "magnetic_order": "antiferromagnetic"}, "notes_on_the_results": {"notes": ["With 2% less and more volume (steps of 0.02 in ln V), and the shape and atoms relaxed, in the same magnetic order, the pressure changes by +2.82 and −2.65 GPa, which is a bulk modulus of 137 GPa. Each 1% of volume changes a by 0.33% and c by 0.33%.", "The integral of the spin density's size, which is 1.15 μB per atom, changes by −3.62% when squeezed and by +3.18% when stretched, so d ln m/d ln V is 1.70.", "Its elastic constants didn't settle whether the structure is mechanically stable, and these results are for it with its symmetry kept."]}, "run_times": {"this_property": ["r²SCAN relaxation in a fixed cell, 5 runs (8 atoms, 676 k-points, spin-polarised): from 15 s (3 steps) to 26 s (4 steps) on 16 vCPUs, summing to 99 s."]}}